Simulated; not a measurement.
{"formula": "InV2O6", "space_group": "P-1", "property": "surface energy and band edges", "of": {"face": "(0 1 0)", "termination": "O, with V at 0.34 Å beneath it as cut"}, "method": {"name": "r²SCAN+U (U = 1 eV on V) on a slab, with HSE06 for the band edges that are marked so", "program": "dft", "known_error": "Magnets with a gap are untested, and on ten faces of other crystals ionisation energies were on average 0.8 eV too low in r²SCAN and 0.4 eV off in HSE06, and up to 1.7 and 1.1 too low. No slab in those tests had a U."}, "notes": ["The slab was started in the crystal's magnetic order, and no other was tried at the face.", "The moments are sizes, for each element's outermost atoms, however deep those lie. Each is within a sphere whose radius is about 0.4 of its atom's shortest bond, so a change in that bond at the face changes the value by that alone.", "The cut breaks 23.7 V–O (2.08 to 2.30 Å) bonds per nm², for the two new faces together.", "The slab is bare and stoichiometric. A learned potential (PET-OMat) chose its cut and starting positions, from which r²SCAN+U relaxed it, with its middle held. A reconstruction may have been missed.", "The remaining notes are on the crystal's structure and ground state.", "r²SCAN+U can choose the wrong magnetic order, or give one to a crystal that really has none.", "A U can give moments to a compound with one d electron that really has none, as it does the metal SrVO₃, and VO₂, whose ions really pair.", "With a U, an order of the d orbitals can distort a crystal far more than it really does."], "caution": "Some of these results are doubtful; see the notes after them.", "values": {"surface_energy_J_per_m2": 0.85, "ionisation_energy_eV": 5.56, "electron_affinity_eV": 4.57, "ionisation_energy_hse06_eV": 6.53, "electron_affinity_hse06_eV": 4.26, "tensile_surface_stress_averaged_over_directions_N_per_m": 3.3, "outer_atoms_move_out_from_slab_middle_A": {"O": 0.2}, "moment_within_spheres_of_topmost_atoms_μB": {"V": {"least": 0.01, "greatest": 0.68}}, "their_moment_within_spheres_in_the_crystal_μB": {"V": {"least": 0.02, "greatest": 0.7}}}, "structure": {"cell": {"a": 5.045, "b": 6.643, "c": 7.137, "alpha": 105.61, "beta": 110.63, "gamma": 99.75}, "sites": [["In", "1a", 0, 0, 0], ["In", "1b", 0, 0, 0.5], ["V", "2i", 0.2652, 0.6351, 0.2247], ["V", "2i", 0.2727, 0.6261, 0.7238], ["O", "2i", 0.1616, 0.5759, 0.426], ["O", "2i", 0.1704, 0.5758, 0.9441], ["O", "2i", 0.1771, 0.8845, 0.7637], ["O", "2i", 0.2101, 0.89, 0.275], ["O", "2i", 0.3481, 0.2989, 0.1612], ["O", "2i", 0.3545, 0.3047, 0.6649]], "relaxed_in": "r²SCAN+U (U = 1 eV on V)", "starting_structure": "a calculated one from the Alexandria database", "slab": {"atoms": 108, "thickness_A": 18.4, "surface_cell": {"a": 5.04, "b": 13.36, "gamma": 89.9}}}, "ground_state": {"method": "r²SCAN+U", "program": "dft", "energy_above_hull_meV_per_atom": 34, "magnetic_order": "antiferromagnetic", "kind_of_order_is_decided_in_this_method": false}, "notes_on_the_results": {"notes": ["In HSE06 the crystal and the slab may have their open shells in different states, so its band edges are less sure.", "In the slab's middle, the orbitals that have a U started from the crystal's own filling. Near its faces they went on from a thinner slab's, which had started from that too. The free atoms were slightly shaken. Some or all of the outer V ions ended in another filling than the crystal's. The outer ions' other fillings weren't searched, and one may lie lower.", "The remaining notes are on the crystal's structure and ground state.", "The crystal's relaxation began in space group C2/m with 9 atoms in the primitive cell, and didn't keep that symmetry.", "Against the structure on which the magnetic orders were first compared, the lowest one's relaxation shifts atoms by up to 0.09 Å."]}, "run_times": {"this_property": ["The learned potential PET-OMat, first guess at the structure, which DFT may not use (36 atoms): 15 s on 4 vCPUs (AMD EPYC).", "The learned potential PET-OMat, screening and relaxations of candidate slabs, 5 runs: from 10 s (at most 96 atoms) to 11 min (at most 200 atoms, 12 faces) on 16 vCPUs, summing to 22 min.", "r²SCAN+U relaxation in a fixed cell, 7 runs (spin-polarised): from 97 s (36 atoms, 80 k-points, 8 steps) to 8.5 min (72 atoms, 10 k-points, cell with vacuum, 22 steps) on 16 vCPUs (AMD EPYC), summing to 32 min.", "r²SCAN+U relaxation in a fixed cell (216 atoms, 6 k-points, spin-polarised, cell with vacuum, 8 steps): 17 min on 32 vCPUs (Intel Xeon).", "r²SCAN+U single point, 10 runs (spin-polarised): from 19 s (36 atoms, 108 k-points) to 7.2 min (216 atoms, 8 k-points, cell with vacuum) on 16 vCPUs (AMD EPYC), summing to 19 min.", "r²SCAN+U single point with band energies, 4 runs (spin-polarised): from 8 s (36 atoms, 24 k-points, bands at 1 k-point) to 43 min (216 atoms, 8 k-points, bands at 17 k-points, cell with vacuum) on 16 vCPUs, summing to 50 min.", "HSE06 single point with band energies (36 atoms, 24 k-points, bands at 6 k-points, spin-polarised): 94 s on 16 vCPUs (AMD EPYC).", "HSE06 single point, 2 runs (spin-polarised, cell with vacuum): 3.0 h (72 atoms, 8 k-points) and 5.8 h (144 atoms, 4 k-points) on 32 vCPUs (Intel Xeon).", "Together these used 324 vCPU-hours.", "These runs were for 3 cuts of its faces together."]}}